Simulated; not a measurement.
{"formula": "YAgSnS3", "space_group": "Pnma", "property": "effective masses", "method": {"name": "r²SCAN without spin–orbit coupling or phonons, as the bare bands' conductivity masses, averaged over each edge's carriers at 300 K", "program": "The DFT code and BoltzTraP2 26.3.1", "known_error": "In our tests against HSE06 with spin–orbit coupling, r²SCAN's mean masses were 8% off for the electrons of 12 semiconductors and 13% off for the holes of nine, which were mostly too light."}, "notes": ["A carrier's mass is the harmonic mean over directions.", "The distance to the next band is the least at one k-point, among the states within 0.1 eV of the edge.", "Spin–orbit coupling on its heavy atoms can change the masses markedly.", "The remaining notes are on the crystal's structure and ground state.", "r²SCAN puts Cu's and Ag's filled d levels too high, so such a compound's gap is typically 0.6 to 1.1 eV too narrow, and can close."], "structure": {"cell": {"a": 8.506, "b": 3.996, "c": 16.629}, "sites": [["Ag", "4c", 0.0953, 0.25, 0.1092], ["Y", "4c", 0.1823, 0.25, 0.4403], ["Sn", "4c", 0.1693, 0.25, 0.7411], ["S", "4c", 0.0986, 0.25, 0.8945], ["S", "4c", 0.1302, 0.25, 0.2772], ["S", "4c", 0.3621, 0.25, 0.0498]], "relaxed_in": "r²SCAN", "starting_structure": "a calculated one from the Open Quantum Materials Database"}, "values": {"electron_mass_mₑ": 0.55, "electron_masses_by_direction_mₑ": {"along b": 0.29, "along a": 0.58, "along c": 4.8}, "electron_density_of_states_mass_mₑ": 1.2, "effective_density_of_conduction_states_at_300_K_per_cm3": 3.4e+19, "conduction_bottom_at": "Γ", "distance_to_the_next_conduction_band_eV": 0.0, "hole_mass_mₑ": 0.46, "hole_masses_by_direction_mₑ": {"along b": 0.33, "along a": 0.33, "along c": 2.2}, "hole_density_of_states_mass_mₑ": 0.57, "effective_density_of_valence_states_at_300_K_per_cm3": 1.1e+19, "valence_top_at": "Γ", "distance_to_the_next_valence_band_eV": 0.0}, "ground_state": {"method": "r²SCAN", "program": "dft", "energy_above_hull_meV_per_atom": 59, "magnetic_order": "none"}, "run_times": {"this_property": ["r²SCAN single point with band energies, 6 runs (24 atoms, 16 k-points): from 12 s (bands at 28 k-points) to 77 s (bands at 320 k-points) on 16 vCPUs (Intel Xeon), summing to 4.8 min.", "r²SCAN single point with band energies (24 atoms, 16 k-points, bands at 1 k-point): 10 s on 4 vCPUs (Intel Xeon).", "BoltzTraP2, band interpolation and Boltzmann transport (24 atoms, 8 bands, 658 irreducible k-points): 10 s on 4 vCPUs (AMD EPYC).", "Together these used 79 vCPU-minutes."]}}